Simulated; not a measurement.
{"formula": "WAl12", "space_group": "Im-3", "property": "surface energy and work function", "of": {"face": "(2 1 1)", "termination": "half a plane of Al, with Al at 0.20 Å beneath it as cut"}, "method": {"name": "r²SCAN on a slab", "program": "dft", "known_error": "In our r²SCAN tests, work functions were 0.2 eV too low on average and up to 0.7 (37 faces of 16 crystals), and five elements' mean surface energies within 21% of measurement; compounds' are untested."}, "notes": ["The surface stress is rough: in our test on one face of a metal, it went from 0.8 to 1.9 N/m with the mesh and the thickness.", "The cut leaves half of one plane on each side, and a face that ends in a whole plane can have very different values.", "The cut breaks 40.2 Al–Al (2.77 to 2.90 Å) and 5.7 W–Al (2.71 Å) bonds per nm², for the two new faces together.", "The slab is bare and stoichiometric. A learned potential (PET-OMat) chose its cut and starting positions, from which r²SCAN relaxed it. A reconstruction may have been missed, and no other thickness was tried.", "The values leave out spin–orbit coupling."], "structure": {"cell": {"a": 7.539}, "sites": [["W", "2a", 0, 0, 0], ["Al", "24g", 0, 0.1869, 0.3075]], "relaxed_in": "r²SCAN", "starting_structure": "a calculated one from the Materials Project", "slab": {"atoms": 52, "thickness_A": 12.3, "surface_cell": {"a": 6.53, "b": 10.66, "gamma": 90.0}}}, "values": {"surface_energy_J_per_m2": 1.29, "work_function_eV": 4.23, "tensile_surface_stress_averaged_over_directions_N_per_m": 0.6, "outer_atoms_move_out_from_slab_middle_A": {"Al": -0.2}}, "ground_state": {"method": "r²SCAN", "program": "dft", "energy_above_hull_meV_per_atom": 17, "magnetic_order": "none"}, "notes_on_the_results": {"notes": ["Another cut of this face gives 1.39 J/m², as the mean of its two sides."]}, "run_times": {"this_property": ["The learned potential PET-OMat, screening and relaxations of candidate slabs, 4 runs: from 32 s (at most 112 atoms, 1 face) to 3.0 min (at most 112 atoms, 8 faces) on 16 vCPUs, summing to 6.1 min.", "r²SCAN relaxation in a fixed cell, 5 runs (cell with vacuum): from 24 s (26 atoms, 36 k-points, 5 steps) to 24 min (52 atoms, 24 k-points, 18 steps) on 16 vCPUs (AMD EPYC), summing to 28 min.", "r²SCAN single point, 8 runs: from 9 s (26 atoms, 81 k-points, cell with vacuum) to 58 s (52 atoms, 54 k-points, cell with vacuum) on 16 vCPUs, summing to 3.8 min.", "Together these used 10 vCPU-hours.", "These runs were for 5 cuts of its faces together."]}}